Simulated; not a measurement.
{"title": "Dissociative adsorption, on bare wurtzite ZnO(10-10): MgCp₂ dissociates at its bond to Cp", "sort": "dissociative adsorption", "process": "Steps of this sort occur in chemical vapour and atomic layer deposition. These molecules and this surface are one of many combinations that were calculated for comparison, and need not be a working process.", "equation": "MgCp₂ → Mg(C₅H₅)* + C₅H₅*", "notation": "A star marks what is bound to the surface. Cp is cyclopentadienyl.", "surface": "bare wurtzite ZnO(10-10)", "molecules": ["MgCp₂, bis(cyclopentadienyl)magnesium"], "series": [{"series": "on several surfaces: MgCp₂ dissociates at its bond to Cp", "what_changes": "the surface", "here": "bare wurtzite ZnO(10-10)"}], "method": {"slab": "The slab was cut from the bulk crystal, with 4 bilayers, of which the lowest 2 are held. Its back is bare and relaxed. The cell has r²SCAN+rVV10's own lattice constants. For this record DFT relaxed all but the 64 held atoms of the slab's 128 (Zn₆₄O₆₄), in a periodic cell of 12.90 by 10.39 Å at 90° (1.34 nm²) that is 27.5 Å high. Any DFT that went into making the slab beforehand, as for its lattice constants, was done in our DFT code, another plane-wave PAW code.", "dft": "Plane-wave PAW DFT in VASP 6.6.1, with a cutoff of 500 eV, the Γ point alone, Gaussian smearing of 0.01 eV and a dipole correction. Each gas is one molecule in a box, at the same cutoff. The PAW datasets are VASP's C_GW_new, H_GW, Mg, O_GW_new and Zn_GW, whose projectors are applied in real space on slabs. Structures were converged on r²SCAN+rVV10's own forces, to 0.03 eV/Å unless a doubt says otherwise, by our optimiser, in which a learned potential only chooses the next point. Each energy is then a single point from a fresh start, with its total moment held at a whole number. Where a closed shell on a slab had orbitals that polarise easily, or a narrow gap, a start with opposed moments was tried too, and a triplet if that won, if the gap was narrow or, in r²SCAN+rVV10, if one atom had filled and empty levels close together. A molecule with a small gap was tried at other total moments. Other methods began from r²SCAN+rVV10's moments, and on a slab kept an open shell's total. The lowest state is given, and that search can miss a lower one. The values in HSE06-D3(BJ), rev-vdW-DF2 and RPBE are such single points on r²SCAN+rVV10's structures, and not those methods' own minima or saddles. RPBE has no dispersion term, so can put a state that dispersion binds, as it does a large adsorbed molecule, far too high. Short launches in RPBE start each run, seed its spins, and print the charges of r²SCAN+rVV10's orbitals, which they then hold still. Their energies and forces, of which VASP can warn, aren't used.", "search": "Paths were searched with the potential PET-MAD (PET-MAD-S 1.6, learned from r²SCAN without spin), with D3(BJ) added. From 8 choices of reacting atoms it relaxed 221 poses with the bonds half made, tried to climb from 32 of them to saddles, and drove the bonds from 20 other starts, and found 14 paths, repeats included. The choices were of these sorts: with the molecule's Mg brought to an O atom bonded to three Zn, and its C to a Zn atom bonded to three O, across the bond between those; with the molecule's Mg brought to an O atom bonded to three Zn, and its C to a Zn atom bonded to three O; with the molecule's Mg brought to an O atom bonded to four Zn, and its C to a Zn atom bonded to three O, across the bond between those. A second learned potential made 126 further searches for saddles and relaxed 200 poses of the adsorbed gas. 2 of the lowest paths were then tried in DFT. The record gives one that runs downhill from the gas if there is one, and otherwise the lowest, preferring those without side reactions. Each saddle has a negative curvature in DFT, and was followed down on both sides. A lower path, or another reaction altogether, may exist. Any barrier between the gas and the path's start wasn't searched for in DFT.", "zero_point_terms": "They are harmonic, from the vibrations of 19 atoms at and around the reacting bonds, with all the others held. Each is for r²SCAN+rVV10's own states, and needn't suit a method whose value is between others. None is given for a value whose free molecule isn't wholly among those atoms. DFT's are from central differences of 0.03 Å, which soften the turning of an X–H, so that a free H₂'s or HF's reads up to about 200i cm⁻¹. "}, "known_errors": ["This sort of step missed our check against measurements. Against 2 measured activation energies of water's and methanol's sticking on Si(001), with zero-point terms added, r²SCAN+rVV10 was off by 0.45 eV on average (123% of their mean size), and too low in each. On the same structures the error was 0.27 eV (74%) in HSE06-D3(BJ), 0.33 eV (92%) in rev-vdW-DF2, 0.15 eV (40%) in RPBE. An apparent activation energy of sticking is only a rough measure of the saddle's energy from the gas. No precursor was checked. These checks, and any counts of repeated searches, are from calculations in our DFT code, another code. On our DFT code's structures for 81 cases, VASP's barriers and energies differed from that code's by a mean 0.016 eV in r²SCAN+rVV10 (1.4% of their mean size), by 0.009 eV or less in HSE06-D3(BJ) and RPBE (under 1%), and by 0.031 eV in rev-vdW-DF2 (3%). In the 38 quickest of 64 cases that were repeated whole, r²SCAN+rVV10's values differed by a median 0.013 eV (1%). But three of those searches ended with another path or site, and had values up to fourfold, or 1.5 eV, apart.", "In 97 random steps of this kind, searched with one potential, a second search with twice the tries found a path more than 0.1 eV lower, or one with no barrier, in 16, where barriers averaged 0.9 eV. Three slower ones hadn't ended, and neither search can find a mechanism that wasn't among its routes.", "In our DFT code, a finer k-mesh moved barriers and reaction energies by under 0.01 eV on average (under 1%), and by 0.17 eV at most.", "Energies are electronic ones, extrapolated to no smearing, with no zero-point, thermal or entropy terms and no spin–orbit coupling. They hold for this slab and coverage, and the slab's size wasn't varied for this case."], "doubts": ["Some of these results are doubtful; see the notes after them."], "reacting_bonds": {"site_and_mechanism": "with the molecule's Mg brought to an O atom bonded to three Zn, and its C to a Zn atom bonded to three O", "bonds_to_form": ["Mg129–O128", "C130–Zn114"], "bonds_to_break": ["Mg129–C130", "Mg129–C131", "Mg129–C132", "Mg129–C133", "Mg129–C134"]}, "outcome": "One saddle was found on the path.", "values": [{"quantity": "barrier, for a later part of the step"}, {"quantity": "saddle's energy from the gas, for a later part of the step"}, {"quantity": "reverse barrier, for a part of the step"}, {"quantity": "reaction energy", "definition": "The energy of the path's end less that of the reactants apart. It's negative where the step releases energy. The product is the minimum in which this path ends, and may not be the lowest.", "eV": {"r²SCAN+rVV10": -2.66, "HSE06-D3(BJ)": -2.67, "rev-vdW-DF2": -2.36, "RPBE": -0.7}, "agreement": "The slab's 3 methods with dispersion agree on the sign, and span 0.31 eV, or 12% of r²SCAN+rVV10's value. RPBE, without dispersion, has the same sign as r²SCAN+rVV10."}], "notes": ["A separate search over sites and conformers found no product of this equation alone that lies more than 0.05 eV below this path's.", "HSE06-D3(BJ)'s exact exchange is on VASP's coarser grid (PRECFOCK = Fast). "], "states": {"about": "All of these are r²SCAN+rVV10's, unless a key names another method. An atom's number is its place in the cell, and a bonded neighbour is any atom within about 1.3 times the sum of the covalent radii, which at a saddle can be a mere contact. Energies count from the surface before the step, with any arriving gas far away. An imaginary wavenumber is from DFT's curvature along a direction that the optimiser's model gave, so its size is roughly a lower limit. A slab's gap and edges are those of the whole thin slab at its k-points, surface states and underside included, so they aren't the material's own. Where a molecule has no bound empty level, its LUMO is a state of its box. The dipole is the whole cell's, and is positive where its positive end is on top. Bader's charges are from VASP's smooth valence density, in basins that critic2 found, and in tests lay up to 0.23 e from those of our DFT code (about 6% of Si's, and 10% of H's). Bader's charges are left out where their basins were doubtful, and on a slab with covalent bonds between like atoms, where their signs can mislead. Hirshfeld's are on another scale, and are usually several times smaller. ", "in_order": [{"state": "the surface before the step", "is": "a minimum", "bonded_neighbours_Å": {"Zn114": "O122 1.84, O106 1.91, O108 1.91", "O128": "Zn120 1.84, Zn98 1.91, Zn104 1.91"}, "bader_charges_e": {"Zn114": 1.22, "O128": -1.21}, "hirshfeld_charges_e": {"Zn114": 0.43, "O128": -0.41}, "gap_eV": {"r²SCAN+rVV10": 1.23, "HSE06-D3(BJ)": 2.51}, "band_edges_from_the_vacuum_eV": {"r²SCAN+rVV10": {"highest_filled": -5.91, "lowest_empty": -4.68}, "HSE06-D3(BJ)": {"highest_filled": -6.73, "lowest_empty": -4.22}}, "dipole_e_Å": -0.02}, {"state": "the arriving gas", "is": "a molecule of MgC₁₀H₁₀", "lengths_Å": {"Mg129–C130": 2.32, "Mg129–C131": 2.32, "Mg129–C132": 2.32, "Mg129–C133": 2.32, "Mg129–C134": 2.32}, "bonded_neighbours_Å": {"Mg129": "10 C at 2.32 to 2.32", "C130": "H135 1.08, C131 1.42, C134 1.42, Mg129 2.32", "C131": "H136 1.08, C132 1.42, C130 1.42, Mg129 2.32", "C132": "H137 1.08, C131 1.42, C133 1.42, Mg129 2.32", "C133": "H138 1.08, C132 1.42, C134 1.42, Mg129 2.32", "C134": "H139 1.08, C130 1.42, C133 1.42, Mg129 2.32"}, "hirshfeld_charges_e": {"Mg129": 0.47, "C130": -0.1, "C131": -0.1, "C132": -0.1, "C133": -0.1, "C134": -0.1}, "homo_lumo_gap_eV": {"r²SCAN+rVV10": 5.28, "HSE06-D3(BJ)": 5.42}}, {"state": "the path's start", "is": "a minimum", "energy_eV": -3.06, "lengths_Å": {"Mg129–O128": 2.04, "C130–Zn114": 4.74, "Mg129–C130": 3.52, "Mg129–C131": 3.28, "Mg129–C132": 2.6, "Mg129–C133": 2.36, "Mg129–C134": 3.03}, "bonded_neighbours_Å": {"Zn114": "O122 1.86, O108 1.91, O106 1.92", "O128": "Zn120 1.98, Zn98 2.00, Zn104 2.00, Mg129 2.04", "Mg129": "O126 1.98, O128 2.04, C142 2.31, C133 2.36, C141 2.51, C132 2.60", "C130": "H135 1.09, C134 1.41, C131 1.44, Zn120 2.25", "C131": "H136 1.09, C132 1.41, C130 1.44, Zn118 2.33", "C132": "H137 1.08, C131 1.41, C133 1.42, Mg129 2.60", "C133": "H138 1.08, C134 1.42, C132 1.42, Mg129 2.36", "C134": "H139 1.08, C130 1.41, C133 1.42"}, "hirshfeld_charges_e": {"Zn114": 0.42, "O128": -0.4, "Mg129": 0.41, "C130": -0.09, "C131": -0.09, "C132": -0.06, "C133": -0.1, "C134": -0.06}, "gap_eV": {"r²SCAN+rVV10": 1.26, "HSE06-D3(BJ)": 2.23}, "dipole_e_Å": 0.31, "other_bonds_since_the_reactants": "Zn117–C143, Zn117–C144, Zn118–C131, Zn120–C130 and O126–Mg129 formed, and Mg129–C140, Mg129–C143 and Mg129–C144 parted"}, {"state": "the saddle", "is": "a saddle", "energy_eV": -2.57, "lengths_Å": {"Mg129–O128": 1.96, "C130–Zn114": 2.27, "Mg129–C130": 4.84, "Mg129–C131": 4.09, "Mg129–C132": 3.08, "Mg129–C133": 3.39, "Mg129–C134": 4.48}, "angles_deg": {"C130–Mg129–O128": 54, "C131–Mg129–O128": 61, "C132–Mg129–O128": 75, "C133–Mg129–O128": 74, "C134–Mg129–O128": 62, "Mg129–C130–Zn114": 89}, "bonded_neighbours_Å": {"Zn114": "O122 1.90, O106 1.99, O108 2.03, C130 2.27", "O128": "Mg129 1.96, Zn104 1.97, Zn98 1.99, Zn120 2.00", "Mg129": "O128 1.96, O126 2.00, C141 2.22, C142 2.41, C140 2.62", "C130": "H135 1.09, C134 1.42, C131 1.45, Zn114 2.27", "C131": "H136 1.09, C132 1.42, C130 1.45, Zn120 2.18", "C132": "H137 1.09, C133 1.41, C131 1.42", "C133": "H138 1.08, C134 1.40, C132 1.41", "C134": "H139 1.08, C133 1.40, C130 1.42"}, "hirshfeld_charges_e": {"Zn114": 0.4, "O128": -0.4, "Mg129": 0.45, "C130": -0.1, "C131": -0.1, "C132": -0.08, "C133": -0.09, "C134": -0.06}, "gap_eV": {"r²SCAN+rVV10": 1.26, "HSE06-D3(BJ)": 2.11}, "dipole_e_Å": 0.28, "other_bonds_since_the_reactants": "Zn117–C144, Zn120–C131 and O126–Mg129 formed, and Mg129–C143 and Mg129–C144 parted"}, {"state": "the path's end", "is": "a minimum", "energy_eV": -2.66, "lengths_Å": {"Mg129–O128": 2.01, "C130–Zn114": 2.2, "Mg129–C130": 5.84, "Mg129–C131": 5.42, "Mg129–C132": 4.14, "Mg129–C133": 3.87, "Mg129–C134": 5.01}, "bonded_neighbours_Å": {"Zn114": "O122 1.91, O106 2.00, O108 2.03, C130 2.20", "O128": "Zn104 1.95, Zn98 1.99, Zn120 2.01, Mg129 2.01", "Mg129": "O126 2.00, O128 2.01, O111 2.39, C141 2.27, C142 2.36, C140 2.41, C143 2.57, C144 2.57", "C130": "H135 1.09, C131 1.41, C134 1.44, Zn114 2.20", "C131": "H136 1.08, C130 1.41, C132 1.42", "C132": "H137 1.09, C131 1.42, C133 1.45, Zn120 2.16", "C133": "H138 1.08, C134 1.38, C132 1.45", "C134": "H139 1.08, C133 1.38, C130 1.44"}, "hirshfeld_charges_e": {"Zn114": 0.39, "O128": -0.39, "Mg129": 0.4, "C130": -0.11, "C131": -0.05, "C132": -0.11, "C133": -0.09, "C134": -0.08}, "gap_eV": {"r²SCAN+rVV10": 0.96, "HSE06-D3(BJ)": 1.75}, "dipole_e_Å": 0.17, "other_bonds_since_the_reactants": "O111–Mg129, Zn117–C144, Zn120–C132 and O126–Mg129 formed"}]}, "structures": {"about": "Positions in Å of the reacting groups and the atoms that hold them, with the vacuum along +z. The slab is periodic in its plane, so two bonded atoms may be printed a cell apart. The minima and saddles are r²SCAN+rVV10's.", "the saddle": "Zn98 -0.02 10.32 14.52; Zn104 -3.19 10.37 14.06; O106 -0.04 7.20 14.31; O108 3.12 7.18 14.49; O111 -3.25 12.30 14.34; Zn114 1.46 7.88 15.42; Zn117 -4.78 13.08 15.32; Zn118 -4.83 7.94 14.94; Zn120 -1.56 7.84 15.38; O122 1.60 9.77 15.31; O126 -4.63 9.79 15.40; O128 -1.77 9.82 15.32; Mg129 -3.14 10.29 16.63; C130 0.49 7.16 17.35; C131 -0.93 6.90 17.24; C132 -1.60 7.96 17.92; C133 -0.63 8.86 18.41; C134 0.64 8.36 18.09; H135 1.23 6.37 17.24; H136 -1.35 5.93 17.00; H137 -2.66 7.96 18.15; H138 -0.82 9.78 18.95; H139 1.58 8.84 18.33; C140 -4.78 11.48 18.29; C141 -3.49 11.06 18.69; C142 -2.55 12.02 18.20; C143 -3.27 13.05 17.56; C144 -4.65 12.71 17.59; H145 -5.71 10.98 18.52; H146 -3.27 10.22 19.33; H147 -1.48 12.02 18.38; H148 -2.85 13.98 17.18; H149 -5.47 13.41 17.44", "the path's end": "Zn98 -0.04 10.31 14.55; Zn104 -3.14 10.26 13.99; O106 -0.04 7.26 14.37; O108 3.16 7.18 14.45; O111 -3.23 12.23 14.46; Zn114 1.54 7.85 15.46; Zn117 -4.81 13.15 15.27; Zn118 -4.80 7.99 14.95; Zn120 -1.54 7.89 15.49; O122 1.60 9.75 15.27; O126 -4.65 9.86 15.30; O128 -1.80 9.88 15.35; Mg129 -3.26 10.81 16.38; C130 1.11 7.11 17.48; C131 -0.14 6.48 17.31; C132 -1.17 7.43 17.56; C133 -0.51 8.64 18.01; C134 0.85 8.44 17.97; H135 2.05 6.56 17.57; H136 -0.31 5.44 17.05; H137 -2.19 7.15 17.81; H138 -1.00 9.56 18.29; H139 1.61 9.18 18.19; C140 -4.67 11.42 18.24; C141 -3.38 11.01 18.64; C142 -2.45 12.02 18.24; C143 -3.16 13.05 17.62; C144 -4.54 12.68 17.58; H145 -5.59 10.89 18.41; H146 -3.15 10.11 19.19; H147 -1.38 12.00 18.43; H148 -2.75 13.99 17.26; H149 -5.37 13.38 17.43"}, "notes_on_the_results": {"doubts": ["Off the path, the search met a minimum at -3.30 eV in r²SCAN+rVV10, in which bonds have already changed (Mg129–C131, Mg129–C132 and Mg129–C133 parted). So there may be an easier way, and no value counts from it.", "At the path's start Mg129–C130, Mg129–C131 and Mg129–C134 parted already. No saddle was located for that, and one may lie higher.", "In the saddle the molecule comes within 2.8 Å of its periodic image, so the values are those of a crowded layer.", "The path starts where Mg129–C140, Mg129–C143 and Mg129–C144 parted already. No path up to there was converged, so a higher saddle may come first."]}, "run_times": ["search for the step's paths with the learned potential PET-MAD and D3(BJ) (149 atoms): 7,346 s on 16 vCPUs (AMD EPYC).", "first guesses at the step's saddles with the learned potential PET-MAD and D3(BJ) (149 atoms): 845 s on 16 vCPUs (AMD EPYC).", "searches for saddles and their ends with a learned potential, and not DFT, 2 runs (149 atoms): 36 to 623 s each on one shared H100.", "relaxations with a learned potential, and not DFT, 2 runs (149 atoms): 82 to 90 s each on one shared H100.", "checks of the proposed structures with the learned potential PET-MAD and D3(BJ), 2 runs (149 atoms): 24 to 40 s each on 8 vCPUs (AMD EPYC).", "r²SCAN+rVV10 relaxation in VASP, with the learned potential PET-MAD choosing the steps, 9 runs (128 to 149 atoms): 962 to 5,676 s each on 32 vCPUs (AMD EPYC, Intel Xeon).", "r²SCAN+rVV10 single point in VASP, after a rough start in RPBE, 12 runs (128 to 149 atoms): 570 to 2,827 s each on 32 vCPUs (AMD EPYC, Intel Xeon).", "r²SCAN+rVV10 relaxation of a molecule in VASP, with the learned potential PET-MAD choosing the steps, 2 runs (21 atoms): 1,641 to 1,974 s each on 8 vCPUs (AMD EPYC).", "r²SCAN+rVV10 single point of a molecule in VASP, after a rough start in RPBE (21 atoms): 213 s on 8 vCPUs (AMD EPYC).", "r²SCAN+rVV10 search for saddles and their ends in VASP, with the learned potential PET-MAD choosing the steps, 3 runs (149 atoms): 16,085 to 38,915 s each on 32 vCPUs (AMD EPYC).", "search for the lowest product with the learned potential PET-MAD and D3(BJ) (149 atoms): 672 s on 16 vCPUs (Intel Xeon).", "rev-vdW-DF2 single point of a molecule in VASP, after a rough start in RPBE (21 atoms): 155 s on 8 vCPUs (Intel Xeon).", "RPBE single point of a molecule in VASP, after a rough start in RPBE (21 atoms): 50 s on 8 vCPUs (AMD EPYC).", "HSE06-D3(BJ) single point of a molecule in VASP, after a rough start in RPBE (21 atoms): 111 s on 8 vCPUs (Intel Xeon).", "rev-vdW-DF2 single point in VASP, after a rough start in RPBE, 5 runs (128 to 149 atoms): 829 to 1,325 s each on 16 vCPUs (AMD EPYC, Intel Xeon).", "RPBE single point in VASP, after a rough start in RPBE, 5 runs (128 to 149 atoms): 532 to 1,146 s each on 16 vCPUs (AMD EPYC, Intel Xeon).", "HSE06-D3(BJ) single point in VASP, after a rough start in RPBE, 5 runs (128 to 149 atoms): 1,598 to 2,845 s each on 32 vCPUs (AMD EPYC, Intel Xeon).", "r²SCAN+rVV10 force constants by finite differences in VASP, 5 runs (128 to 149 atoms): 9,268 to 35,939 s each on 32 vCPUs (AMD EPYC, Intel Xeon).", "r²SCAN+rVV10 force constants by finite differences in VASP (21 atoms): 4,943 s on 8 vCPUs (AMD EPYC)."]}